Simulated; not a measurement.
{"material": "amorphous Hf₇₅Si₂₅ oxynitride with 50% N", "nominal_atomic_percent": {"Hf": 28.85, "N": 30.77, "O": 30.77, "Si": 9.62}, "how_its_cells_were_made": "The learned potential PET-MAD-S 1.6 cooled 6 melts of about 104 atoms (starting temperature 4400 to 4500 K) at 96 to 99 K/ps, with its pressure corrected to DFT's, to 45% of their starting temperature, and then to 300 K in a few ps. VASP, in r²SCAN+rVV10 without spin, then relaxed each glass's atoms and volume at 0 K. Springs kept the hot anions from pairing. So fast a quench leaves more disorder than a real glass has, and the composition may really crystallise or unmix.", "cell": "Number 1 of 6. One cell's values scatter about the glass's.", "atoms_in_the_cell": {"Hf": 30, "N": 32, "O": 32, "Si": 10}, "structure": {"method": "A learned potential's quench, last relaxed in r²SCAN+rVV10 by our DFT code.", "cubic_cell_side_angstrom": 10.974, "positions_angstrom": {"Hf": [[1.34, 4.89, 1.97], [6.69, 5.84, 3.94], [9.0, 6.56, 6.63], [0.49, 9.39, 0.35], [3.84, 9.54, 5.99], [3.98, 5.82, 6.62], [3.28, 7.28, 1.15], [10.89, 10.41, 4.94], [3.88, 4.29, 3.62], [8.61, 0.51, 9.88], [3.13, 1.64, 0.91], [9.31, 7.19, 3.23], [1.04, 7.87, 5.93], [9.22, 4.02, 1.82], [5.95, 9.6, 2.78], [4.92, 10.33, 10.08], [1.88, 2.57, 5.6], [10.42, 4.39, 4.56], [9.39, 2.13, 7.2], [2.21, 0.21, 8.62], [8.11, 1.17, 4.06], [5.02, 2.55, 9.32], [0.27, 1.62, 2.59], [0.76, 4.94, 7.61], [2.9, 8.02, 8.73], [6.6, 7.97, 7.87], [9.43, 6.64, 9.89], [6.43, 4.76, 0.73], [2.65, 9.92, 2.98], [6.36, 1.47, 1.14]], "N": [[3.08, 7.67, 6.4], [6.21, 4.48, 9.51], [5.71, 8.81, 6.2], [9.82, 2.07, 9.28], [9.8, 10.65, 0.3], [9.39, 2.87, 3.53], [1.45, 3.7, 3.76], [8.85, 8.04, 8.55], [7.16, 6.06, 7.3], [1.87, 9.46, 4.79], [3.5, 1.14, 9.87], [10.47, 5.54, 2.68], [5.05, 6.38, 0.13], [8.62, 5.67, 4.77], [10.93, 9.34, 6.86], [7.56, 0.02, 1.99], [9.94, 0.05, 3.13], [1.69, 0.34, 1.64], [3.58, 4.34, 9.33], [4.35, 10.72, 4.08], [8.34, 8.57, 6.26], [2.05, 5.99, 0.14], [6.24, 8.84, 9.67], [4.24, 2.48, 5.21], [4.91, 5.47, 4.9], [3.63, 9.89, 8.07], [6.52, 0.94, 10.09], [4.66, 6.78, 8.41], [7.0, 7.86, 3.83], [2.27, 3.43, 0.79], [10.91, 3.3, 6.4], [10.69, 2.85, 0.97]], "O": [[5.04, 2.92, 0.44], [5.2, 1.47, 7.59], [6.39, 8.47, 1.26], [4.13, 8.55, 2.61], [7.56, 6.6, 10.7], [4.79, 0.02, 1.14], [7.59, 3.09, 1.02], [6.15, 1.71, 3.31], [5.5, 4.63, 2.53], [0.86, 3.94, 9.52], [9.91, 5.56, 8.2], [0.11, 6.01, 5.88], [2.93, 5.87, 2.74], [7.77, 5.61, 2.11], [9.45, 0.77, 5.67], [1.8, 1.2, 7.03], [8.07, 3.51, 7.66], [9.25, 8.68, 1.93], [1.41, 6.79, 8.1], [7.15, 10.34, 4.48], [10.5, 8.24, 4.39], [1.09, 1.08, 4.44], [5.54, 3.91, 7.12], [2.49, 4.46, 6.5], [8.86, 10.78, 8.06], [1.69, 8.51, 1.75], [3.76, 2.2, 2.79], [10.73, 7.66, 10.84], [7.03, 2.06, 5.71], [9.5, 4.63, 10.64], [3.6, 8.71, 10.6], [1.3, 9.65, 9.55]], "Si": [[7.08, 8.89, 5.21], [10.43, 3.28, 10.32], [2.29, 4.46, 10.42], [4.78, 5.55, 9.58], [5.57, 2.41, 6.33], [9.35, 9.27, 7.5], [6.31, 7.65, 10.89], [6.88, 4.55, 7.93], [4.64, 1.4, 3.92], [9.08, 10.3, 1.82]]}}, "density": {"method": "The volume that VASP's r²SCAN+rVV10 gave after the learned potential's quench.", "known_error": "It was 4% from the measured density (root mean square) in 45 oxide glasses and dense films.", "g_per_cm3": 8.29}, "thermal_conductivity": {"method": "Calculated by the harmonic theory of Allen and Feldman, in r²SCAN+rVV10 without spin, by our plane-wave PAW DFT code. That relaxed the cell's atoms again at its volume, to 0.003 eV/Å, and found its force constants by perturbation theory, at 500 eV and Γ. They were interpolated to 4×4×4 wavevectors, with the long-ranged forces of the Born charges. A mode's diffusivity sums its couplings to the others by the heat flux, and we gave that sum's delta function a Gaussian's standard deviation of 1.2 meV, which is four spacings of the lower half of the modes. The modes have Bose–Einstein statistics, and the structure is frozen at every temperature. Anharmonicity, the long free paths of sound waves, any electrons' heat and a film's interfaces are left out.", "known_error": "It usually reads low, and it failed its check on films. For about 55 bulk oxide glasses at room temperature, it gave a median 0.8 of the measured value, and 0.65 to 1.1 for eight in ten. About a quarter of those were measured as diffusivities, which we multiplied by our own heat capacities. For 19 oxide and nitride films the median was 0.8 too, but that range was 0.5 to 1.6, and it predicted the changes between one laboratory's films no better than assuming none. In–Zn and In–Ga–Zn oxides read 0.45 to 0.75, and no oxide of Hf or Zr could be checked. Other temperatures are nearly unchecked, and the cold values can be much lower still, as Si₃N₄'s was at 100 K.", "at_300_k_w_per_m_k": 0.716, "along_x_y_and_z_at_300_k_w_per_m_k": [0.695, 0.711, 0.742], "by_temperature_w_per_m_k": {"100 K": 0.369, "150 K": 0.494, "200 K": 0.59, "250 K": 0.662, "300 K": 0.716, "400 K": 0.786, "500 K": 0.828, "600 K": 0.853}}, "dielectric_response": {"method": "Perturbation theory in r²SCAN+rVV10 by our DFT code, on a shifted 2×2×2 mesh, with the ions' part from the harmonic modes at Γ. One soft mode can dominate that part in a cell.", "known_error": "These weren't themselves checked against measurements. In 356 oxide cells both constants were a median 2% above those of a method in VASP, whose static constant erred by about 25% against measured oxides. That one was 1.6 to 1.8 times too high for five of nine films with much La or Zr, and only 0.4 to 0.6 of the four highest measured constants, those of Nb₂O₅, SrTa₂O₆, LaLuO₃ and a bismuth borate.", "electronic_dielectric_constant": 5.21, "static_dielectric_constant": 22.0, "mean_born_charges_e": {"Hf": 4.82, "N": -3.02, "O": -2.58, "Si": 3.45}}, "run_times": ["r²SCAN+rVV10 relaxation, perturbation theory with a field and Allen–Feldman sums in our DFT code (104 atoms): 705 s on 16 vCPUs (AMD EPYC)."]}